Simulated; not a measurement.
{"formula": "Rb3Sc2TiSe6", "space_group": "C2/m", "property": "Bader charges", "method": {"name": "r²SCAN+rVV10, with Bader's analysis of the density", "program": "our DFT code", "known_error": "In our tests on over 100 crystals, our DFT code's and VASP's mean charges of an element differed by 0.01 e in the median, and by about 0.3 e at most, in perchlorates, where our DFT code's match a calculation with all the electrons."}, "notes": ["A Bader charge is not an oxidation state: in a salt it's usually smaller, and in an alloy it also counts how the atoms share the space.", "Our own script averages the atoms' charges, and gives any maximum of the density on a bond between two like atoms of a non-metal or metalloid to those atoms.", "The remaining notes are on the crystal's structure and ground state.", "Without a U, the gap in r²SCAN+rVV10 of a compound with moments on an open d shell can be several times too narrow.", "r²SCAN+rVV10 can choose the wrong magnetic order, or give one to a crystal that really has none."], "caution": "The crystal's structure or ground state is in some doubt; see the notes after the results.", "structure": {"cell": {"a": 6.873, "b": 11.859, "c": 8.157, "beta": 106.37}, "sites": [["Rb", "2a", 0, 0, 0], ["Rb", "4g", 0, 0.3313, 0], ["Sc", "4h", 0, 0.165, 0.5], ["Ti", "2d", 0, 0.5, 0.5], ["Se", "4i", 0.2344, 0, 0.6884], ["Se", "8j", 0.2243, 0.3365, 0.685]], "relaxed_in": "r²SCAN+rVV10", "starting_structure": "a calculated one from the Alexandria database"}, "values": {"mean_charges_e": {"Rb": 0.78, "Sc": 1.82, "Ti": 1.65, "Se": -1.27}, "mean_basin_volumes_Å3": {"Rb": 26.8, "Sc": 10.9, "Ti": 11.2, "Se": 34.3}}, "ground_state": {"method": "r²SCAN+rVV10", "program": "our DFT code", "energy_above_hull_meV_per_atom": 23, "magnetic_order": "ferromagnetic", "kind_of_order_is_decided_in_this_method": false}, "notes_on_the_results": {"notes": ["The remaining notes are on the crystal's structure and ground state.", "The magnetic order is undecided, since the lowest states are too close to rank with confidence."]}, "run_times": {"this_property": ["Our DFT code, r²SCAN+rVV10 single point with Bader charges (12 atoms, 128 k-points, spin-polarised): 47 s on 16 vCPUs (Intel Xeon)."]}}